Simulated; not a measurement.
{"formula": "Sc3ZnAl3", "space_group": "Imm2", "property": "Bader charges", "method": {"name": "r²SCAN, with Bader's analysis of the density", "program": "our DFT code", "known_error": "In our tests on over 100 crystals, our DFT code's and VASP's mean charges of an element differed by 0.01 e in the median, and by about 0.3 e at most, in perchlorates, where our DFT code's match a calculation with all the electrons."}, "notes": ["Sites are numbered by element in the order of the structure's list, and are given only where an element's atoms differ by 0.05 e or more.", "A Bader charge is not an oxidation state: in a salt it's usually smaller, and in an alloy it also counts how the atoms share the space.", "Our own script averages the atoms' charges, and gives any maximum of the density on a bond between two like atoms of a non-metal or metalloid to those atoms.", "Electrons between the atoms, as in an electride, count as an atom's unless the density has a maximum there."], "caution": "The crystal's structure or ground state is in some doubt; see the notes after the results.", "values": {"mean_charges_e": {"Sc": 1.32, "Zn": -1.58, "Al": -0.79}, "charges_of_unlike_sites_e": {"Sc1": 1.28, "Sc2": 1.26, "Sc3": 1.42, "Al1": -0.7, "Al2": -1.2, "Al3": -0.47}, "mean_basin_volumes_Å3": {"Sc": 13.2, "Zn": 24.2, "Al": 23.2}}, "structure": {"cell": {"a": 3.279, "b": 4.355, "c": 18.683}, "sites": [["Sc", "2a", 0, 0, 0], ["Sc", "2a", 0, 0, 0.3975], ["Sc", "2b", 0, 0.5, 0.198], ["Zn", "2b", 0, 0.5, 0.6298], ["Al", "2a", 0, 0, 0.5585], ["Al", "2a", 0, 0, 0.8396], ["Al", "2b", 0, 0.5, 0.7635]], "relaxed_in": "r²SCAN", "starting_structure": "a calculated one from the Alexandria database"}, "ground_state": {"method": "r²SCAN", "program": "our DFT code", "energy_above_hull_meV_per_atom": 29, "magnetic_order": "ferromagnetic", "kind_of_order_is_decided_in_this_method": false}, "notes_on_the_results": {"notes": ["The remaining notes are on the crystal's structure and ground state.", "The magnetic order is undecided, since the lowest states are too close to rank with confidence. DFT often gives a metal weak moments that the real one lacks, so this one's may not be real."]}, "run_times": {"this_property": ["Our DFT code, r²SCAN single point with Bader charges (7 atoms, 720 k-points, spin-polarised): 34 s on 16 vCPUs (AMD EPYC)."]}}